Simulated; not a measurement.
{"formula": "BaAl4O7", "space_group": "Pnma", "property": "elastic stiffness", "method": {"name": "r²SCAN, from the stresses under strains of about 1% with the atoms relaxed, at 0 K", "program": "dft", "known_error": "In our tests of r²SCAN on semiconductors and insulators without moments, the bulk modulus was typically 6% from the measured one (167 crystals), and the shear modulus 4%, mostly too high (57)."}, "notes": ["The constants are the independent ones, in Voigt's notation, with x along a and y in the plane of a and b.", "The first three moduli are a polycrystal's, as Hill's means of Reuss's and Voigt's bounds, and they give the sound speeds and the Debye temperature. The hydrostatic bulk modulus is a single crystal's, in the limit of zero pressure. The minimum conductivity is Cahill's estimate of what vibrations alone would carry in the same solid fully disordered, at high temperature, and isn't the crystal's.", "An elastically stable crystal can still have unstable vibrations.", "The remaining notes are on the crystal's structure and ground state.", "The gap in r²SCAN is typically 20 to 30% too narrow, by our tests."], "values": {"bulk_modulus_GPa": 80.1, "shear_modulus_GPa": 50.3, "young_modulus_GPa": 125, "poisson_ratio": 0.24, "elastically_stable": true, "elastic_constants_GPa": {"C11": 162, "C12": 35.2, "C13": 28.1, "C22": 163, "C23": 52.5, "C33": 165, "C44": 37.6, "C55": 56.0, "C66": 39.9}, "density_g_per_cm3": 3.63, "hydrostatic_bulk_modulus_GPa": 79.9, "bulk_modulus_bounds_GPa": [79.9, 80.2], "shear_modulus_bounds_GPa": [49.0, 51.7], "universal_anisotropy_index": 0.27, "bulk_over_shear_modulus": 1.59, "young_moduli_along_x_y_z_GPa": [153, 142, 146], "linear_compressibilities_along_x_y_z_per_TPa": [4.63, 3.84, 4.05], "longitudinal_sound_speed_km_per_s": 6.37, "transverse_sound_speed_km_per_s": 3.73, "mean_sound_speed_km_per_s": 4.13, "debye_temperature_K": 515, "minimum_lattice_thermal_conductivity_W_per_m_K": 1.3}, "structure": {"cell": {"a": 5.564, "b": 12.787, "c": 9.199}, "sites": [["Ba", "4c", 0.1293, 0.25, 0.0478], ["Al", "8d", 0.1293, 0.127, 0.6856], ["Al", "8d", 0.1785, 0.0752, 0.3377], ["O", "4c", 0.0564, 0.25, 0.7511], ["O", "8d", 0.0941, 0.6241, 0.726], ["O", "8d", 0.1641, 0.5642, 0.3092], ["O", "8d", 0.2417, 0.117, 0.5122]], "relaxed_in": "r²SCAN", "starting_structure": "a calculated one from the Materials Project"}, "ground_state": {"method": "r²SCAN", "program": "dft", "energy_above_hull_meV_per_atom": 17, "magnetic_order": "none"}, "run_times": {"this_property": ["r²SCAN relaxation in a fixed cell for the elastic constants, 7 runs (48 atoms, 36 k-points): from 19 s (2 steps) to 63 s (6 steps) on 16 vCPUs, summing to 4.9 min."]}}